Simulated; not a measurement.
{"formula": "AsPO5", "space_group": "C2/c", "property": "relaxed structure and formation energy", "method": {"name": "r²SCAN", "program": "dft", "known_error": "On oxides and halides in our tests, it missed measured formation enthalpies by 0.07 eV per atom and volumes by 1% on average. Its competing phases and elements may have used any of our builds. Put on one zero, their energies agreed within 0.13 meV per atom in nine of ten, but about one magnetic run in fifty ended in another state."}, "notes": ["A learned potential took the relaxation's first steps, and DFT finished it. No distortion of lower symmetry was looked for, except any that an order of spins or orbitals brings, so the crystal may be unstable against one.", "The hull is built from a list of measured and predicted phases of these elements, in the same method. Most of those were relaxed by a learned potential and then loosely by DFT, which in a few left the potential's cell as it was.", "A label such as O1 counts that element's sites, in the structure's order.", "The gap in r²SCAN is typically 20 to 30% too narrow, by our tests."], "values": {"formation_energy_eV_per_atom": -1.729, "energy_above_hull_meV_per_atom": 14, "cohesive_energy_eV_per_atom": 4.65, "band_gap_eV": 3.56, "gap_is_direct": true, "least_direct_gap_eV": 3.56, "density_g_per_cm3": 4.15, "volume_Å3_per_atom": 10.62, "magnetic_order": "none", "dimensions_of_bonding": 3, "is_polar": false, "nearest_neighbours_Å": {"P–O": 1.53, "As–O": 1.77}, "neighbours": {"As": "6 O (2 at 1.77, 2 at 1.83 and 2 at 1.87 Å) [AsO₆ octahedron, angles 85 to 95°]", "P": "4 O (2 at 1.53 and 2 at 1.54 Å)", "O1": "2 As at 1.77 Å (135° apart)", "O2": "1 P at 1.54 Å and 1 As at 1.83 Å (P–O–As 128°)", "O3": "1 P at 1.53 Å and 1 As at 1.87 Å (P–O–As 142°)"}, "lowest_mixture_of_other_formulas": [{"formula": "AsP2O7", "space_group": "P1", "share_of_atoms": 0.714, "formation_energy_eV_per_atom": -1.911, "structure_is_by_analogy": true}, {"formula": "As2O5", "space_group": "P2_12_12_1", "share_of_atoms": 0.25, "formation_energy_eV_per_atom": -1.209, "structure_is_from": "the Materials Project"}, {"formula": "O2", "space_group": "C2/m", "share_of_atoms": 0.036, "formation_energy_eV_per_atom": -0.028, "structure_is_from": "the Materials Project"}], "energy_above_that_mixture_meV_per_atom": -61}, "measured": ["Measured on AsPO5 (P212121): volume 11.14 Å³/atom (diffraction)."], "structure": {"cell": {"a": 6.379, "b": 7.843, "c": 6.536, "beta": 114.58}, "sites": [["As", "4a", 0, 0, 0], ["P", "4e", 0, 0.3256, 0.25], ["O", "4e", 0, 0.9145, 0.25], ["O", "8f", 0.1001, 0.2118, 0.1201], ["O", "8f", 0.1912, 0.439, 0.4137]], "relaxed_in": "r²SCAN", "before_relaxation": {"source": "a calculated one from the Alexandria database", "space_group": "C2/c", "cell": {"a": 6.505, "b": 7.945, "c": 6.642, "beta": 114.95}, "sites": [["As", "4a", 0, 0, 0], ["P", "4e", 0, 0.3253, 0.25], ["O", "4e", 0, 0.9109, 0.25], ["O", "8f", 0.1001, 0.2126, 0.1214], ["O", "8f", 0.1901, 0.4387, 0.4125]]}}, "notes_on_the_results": {"notes": ["Through its 6 O, As shares corners with 2 As (As–O–As 135°) and 4 P. Through its 4 O, P shares corners with 4 As.", "The formation energy is relative to black As (not its usual form), black P (measured enthalpies usually start from red P or else from white P, which lies higher) and O₂ molecules.", "The crystal lies 14 meV per atom above another structure of this formula, a measured one (COD 9012344) in space group P2_12_12_1. That structure has a formation energy of −1.743 eV per atom and 11.3 Å³ per atom, and is listed with 28 atoms in its primitive cell. On its own mesh of k-points, that structure's gap is 3.2 eV in r²SCAN.", "The relaxed crystal is itself among the listed phases, one built by analogy with a form of SbPO₅.", "No moments survive from a start with parallel spins.", "The band gap is direct, at Γ."]}, "run_times": {"relaxation_and_ground_state": ["The learned potential PET-MAD, first guess at the structure, which DFT may not use (14 atoms): 12 s on 4 vCPUs (Intel Xeon).", "r²SCAN single point (14 atoms, 84 k-points, spin-polarised): 15 s on 4 vCPUs (AMD EPYC).", "r²SCAN single point (14 atoms, 288 k-points): 7 s on 16 vCPUs (AMD EPYC).", "r²SCAN relaxation (14 atoms, 84 k-points, 8 steps): 8 s on 16 vCPUs (AMD EPYC).", "r²SCAN single point with band energies (14 atoms, 84 k-points, bands at 114 k-points): 8 s on 16 vCPUs (AMD EPYC).", "r²SCAN single point with band energies (14 atoms, 84 k-points, bands at 15 k-points): 11 s on 4 vCPUs (AMD EPYC).", "Together these used 8.7 vCPU-minutes."]}}